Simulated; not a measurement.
{"formula": "VFe3Ir12", "space_group": "P4/mmm", "property": "Mössbauer parameters", "of": {"nucleus": "193Ir"}, "method": {"name": "r²SCAN", "program": "dft", "known_error": "These runs use the DFT code's usual PAW data, as the ground state did."}, "notes": ["The hyperfine field rests on the calculated magnetic order, leaves out its orbital and dipolar parts, which can be as large, and isn't given as a value. It has hardly been tested at this nucleus, and may be several times off.", "Spin–orbit coupling is left out, which can move the gradients at and beside Ir. In our tests it moved some heavy elements' by next to nothing, and Bi's in Bi₂Se₃ by over half.", "The gradients are those of the magnetic state, whose order, uneven filling of the orbitals or slight distortion can give a site a gradient or an asymmetry that the structure's symmetry forbids.", "A range runs over a site's atoms, which the magnetic state makes differ.", "The remaining notes are on the crystal's structure and ground state.", "r²SCAN puts the magnetic metals Cr, Fe and Co too low in energy beside many of their compounds, so one that has been made can seem unstable, most of all where that element is among its competing phases.", "r²SCAN can give a metal moments that are too large, or that the real one lacks, and can choose the wrong order."], "caution": "Some of these results are doubtful; see the notes after them.", "values": {"sites": {"Ir1": {"isomer_shift_mm_per_s": 0.79, "quadrupole_splitting_mm_per_s": -1.19, "Vzz_1e21_V_per_m2": -7.68, "asymmetry": 0.14, "Vzz_axis": "along c", "contact_hyperfine_field_T": null}, "Ir2": {"isomer_shift_mm_per_s": 0.39, "quadrupole_splitting_mm_per_s": -0.8, "Vzz_1e21_V_per_m2": -5.2, "asymmetry": 0.04, "Vzz_axis": "along c", "contact_hyperfine_field_T": null}, "Ir3": {"isomer_shift_mm_per_s": 0.37, "quadrupole_splitting_mm_per_s": -0.65, "Vzz_1e21_V_per_m2": -4.21, "asymmetry": 0.11, "Vzz_axis": "along c", "contact_hyperfine_field_T": null}, "Ir4": {"isomer_shift_mm_per_s": 0.58, "quadrupole_splitting_mm_per_s": {"from": -0.86, "to": -0.76}, "Vzz_1e21_V_per_m2": {"from": -5.53, "to": -4.95}, "asymmetry": {"from": 0.11, "to": 0.14}, "Vzz_axis": "at right angles to c", "contact_hyperfine_field_T": null}, "Ir5": {"isomer_shift_mm_per_s": {"from": 0.36, "to": 0.4}, "quadrupole_splitting_mm_per_s": {"from": -0.83, "to": -0.65}, "Vzz_1e21_V_per_m2": {"from": -5.37, "to": -4.21}, "asymmetry": {"from": 0.04, "to": 0.19}, "Vzz_axis": "at right angles to c", "contact_hyperfine_field_T": null}}, "mean_isomer_shift_mm_per_s": 0.48}, "structure": {"cell": {"a": 3.804, "c": 15.263}, "sites": [["V", "1a", 0, 0, 0], ["Fe", "1b", 0, 0, 0.5], ["Fe", "2g", 0, 0, 0.2519], ["Ir", "1c", 0.5, 0.5, 0], ["Ir", "1d", 0.5, 0.5, 0.5], ["Ir", "2h", 0.5, 0.5, 0.2492], ["Ir", "4i", 0, 0.5, 0.1231], ["Ir", "4i", 0, 0.5, 0.375]], "relaxed_in": "r²SCAN", "starting_structure": "a calculated one from the Alexandria database"}, "ground_state": {"method": "r²SCAN", "program": "dft", "energy_above_hull_meV_per_atom": 20, "magnetic_order": "antiferromagnetic"}, "notes_on_the_results": {"notes": ["The parameters are for atoms at rest. Velocities are for the γ ray of 73 keV. The splitting has the sign of eQVzz, for the ground level's tabulated quadrupole moment Q of +751 mb (Stone, IAEA, INDC(NDS)-0833, 2021). A site's number counts its element's sites in the structure's order.", "At Ir1, a coarser mesh of k-points changes the quadrupole splitting by 0.10 mm/s.", "At Ir1 the calculation gives a contact hyperfine field of zero.", "At Ir2, a coarser mesh of k-points changes the quadrupole splitting by 0.07 mm/s.", "At Ir2 the calculation gives a contact hyperfine field of zero.", "At Ir3, a coarser mesh of k-points changes the quadrupole splitting by 0.06 mm/s.", "At Ir3 the calculation gives a contact hyperfine field of zero.", "At Ir4, a coarser mesh of k-points changes the quadrupole splitting by 0.08 mm/s.", "At Ir4 the calculation gives a contact hyperfine field of size 0.0 to 7.4 T.", "At Ir5, a coarser mesh of k-points changes the quadrupole splitting by 0.06 mm/s.", "At Ir5 the calculation gives a contact hyperfine field of size 0.0 to 0.6 T.", "By Löwdin's projections in the DFT code, Ir1's d orbitals hold 7.89 electrons, and dxy + dx²−y² − (dxz + dyz)/2 − dz² is +0.04, with z along the axis of Vzz; Ir4's d orbitals hold 7.92 electrons, and dxy + dx²−y² − (dxz + dyz)/2 − dz² is +0.07, with z along the axis of Vzz; Ir5's d orbitals hold 7.96 electrons, and dxy + dx²−y² − (dxz + dyz)/2 − dz² is +0.09, with z along the axis of Vzz. These counts move charge from anions to cations, so they compare only between sites with like neighbours, and to about 0.03 electron. A positive imbalance makes Vzz more positive, but uneven p orbitals, which aren't counted, often outweigh it.", "The isomer shift is against Ir metal, from the density at the nucleus by a straight line that is fitted to the measured shifts of 7 sites. So few sites make the known error itself unsure, and five of them are complex ions, which we calculated in salts of our own choice.", "The remaining notes are on the crystal's structure and ground state.", "In its magnetic order, a distortion strains the crystal by up to 0.3%, which is averaged out in the structure that is given."]}, "run_times": {"this_property": ["r²SCAN single point with electric field gradients, 2 runs (32 atoms, 224 k-points, spin-polarised): 2.4 to 5.3 min each on 16 vCPUs (Intel Xeon).", "r²SCAN search for the lowest filling of the orbitals with electric field gradients (32 atoms, 224 k-points, spin-polarised): 10 min on 16 vCPUs (Intel Xeon).", "r²SCAN single point with electric field gradients on a coarser k-mesh as a check (32 atoms, 112 k-points, spin-polarised): 79 s on 16 vCPUs (Intel Xeon).", "r²SCAN single point (32 atoms, 352 k-points, spin-polarised): 7.9 min on 16 vCPUs (Intel Xeon).", "Together these used 7.3 vCPU-hours."]}}